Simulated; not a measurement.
{"step": "cyclo[CH2CH2CHCHCH]* → CpH* + H*", "abbreviations": {"CpH": "cyclopentadiene, C5H6"}, "face": "Rh(111)", "about": "Part of a network of reactions for the thermal atomic layer deposition of Rh on itself. The slab was cut from the crystal at rev-vdW-DF2's lattice (a = 3.811 Å), and is 6.6 Å thick, with its lowest 50% of atoms held. In rev-vdW-DF2's tests of this slab with Cl, CO and an adatom, a finer k-mesh than the energies' moved an energy of adsorption by up to 0.01 eV (0.6%), a wider cell (where the site was the same) by 0.04 eV (2.1%), and more held layers by 0.06 eV (3.0%), where the percentages are of those energies' mean size. The clean slab has no moment in rev-vdW-DF2, but r²SCAN+rVV10 has a magnetic state that is 3 meV an atom lower, which isn't used.", "method": "Plane-wave PAW DFT in our DFT code. rev-vdW-DF2 made the structures and vibrations, from starts that learned potentials proposed, and r²SCAN+rVV10, optB88-vdW and RPBE are single points on those structures. optB88-vdW is close kin to rev-vdW-DF2, so their agreement shows little, and RPBE has no dispersion, so it binds large fragments too weakly. A star marks what is adsorbed. Each fragment is alone in its cell on a clean face, where a film that grows is crowded and rough. Energies are electronic, with no zero-point energy unless they say so. The slab is Rh64, with its lowest 32 atoms held, in a cell of 1.01 nm² by 25 Å, with a dipole correction. Its k-mesh is 2×2 shifted for structures and 3×3 shifted for energies, which are extrapolated from a Gaussian smearing of 0.2 eV. Each energy had a search for lower electronic states. rev-vdW-DF2's also tested for a magnet, and the other methods have spin only where it found one. Wavenumbers are with the slab held still, so by the reduced mass the stretch of a bond to one of its atoms is too low, by up to about half where that atom is much the lighter. Reactants and products are each at their lowest found, and apart, from runs that aren't among those timed here. Atoms count as bonded within 1.22 times the sum of their covalent radii plus 0.1 Å, and hollows of different stacking aren't told apart.", "search": "The learned potential PET-MAD began 18 scans and 40 guesses with the bonds half made, and refined the lowest, which it also tried at 24 other places. Another learned potential climbed from 32 copies of the lowest tops. DFT tried 2 of the lowest paths, and a lower one may exist. Moves between sites and conformers are taken to be faster than the step. One calculator jumped between all these structures, which is the likely cause of any warning on its trajectory's energy.", "known_errors": ["Against 15 barriers of small molecules on Ru, Rh, Ir and NiAl, derived from measurements (three are those of functionals that match molecular beams, one of them RPBE), the mean absolute error was 0.41 eV (46% of the mean size) in rev-vdW-DF2, 0.50 (55%) in r²SCAN+rVV10, 0.35 (39%) in optB88-vdW and 0.16 (18%) in RPBE. On average rev-vdW-DF2 put the 7 from the gas 0.56 eV (77%) too low, the 5 splittings on the surface 0.29 eV (31%) too low and the 3 recombinations 0.28 eV (22%) too high. In rev-vdW-DF2, 29 differences between them of over 0.2 eV (0.87 on average) were 58% off, and 86% had the right sign. So rev-vdW-DF2 missed our pass mark (0.2 eV and 25%, with differences under 50% off and 85% right in sign). RPBE met it. Trends between faces are barely tested. No measured case had a halogen, a precursor or a large ligand, or was on Mo or a silicide.", "A random 162 steps were searched again on PET-MAD alone, about three times as hard and from another seed. In rev-vdW-DF2 its top was over 0.1 eV lower (about 14% of a typical barrier) in 24, and that much higher in 11. Only 10 of the lower ones were converged saddles that lead to the products, and those were at most 0.5 eV lower.", "As a test of the program alone, VASP made r²SCAN+rVV10 single points on the same structures for 1099 steps of smaller fragments without spin. Its barriers differed from our DFT code's by a mean 0.004 eV (0.6% of their mean size), and by at most 0.03."], "outcome": "The top is a saddle that was converged on DFT's forces, with a negative curvature along its mode. DFT relaxations from its two sides gave the structures before and after it. Those could stop at 0.05 eV/Å, so either may be a shelf and no true minimum. The saddle's mode hardly changes the reacting C–H distance, so it's mainly another motion, such as a turn, a slide or an approach to the slab.", "top_above_the_reactants_eV": {"rev-vdW-DF2": 0.35, "r²SCAN+rVV10": 0.38, "optB88-vdW": 0.35, "RPBE": 0.37, "range": "0.03 eV, 8% of their mean size (0.03 eV without RPBE)"}, "reaction_energy_eV": {"rev-vdW-DF2": -0.4, "r²SCAN+rVV10": -0.45, "optB88-vdW": -0.33, "RPBE": -0.24, "range": "0.21 eV, 59% of their mean size (0.12 eV without RPBE)", "signs": "agree"}, "rates": {"about": "By transition-state theory, at kT/h over the highest in free energy of the top and the two sides, with no tunnelling, diffusion or count of equivalent paths. Where two fragments meet, a constant is per site, and is to be multiplied by both coverages. The adsorbate's atoms vibrate harmonically on a rigid slab, with imaginary modes and those under 50 cm⁻¹ raised to that, which understates the entropy of what is loosely bound.", "°C": [200, 300, 400], "forward": {"rev-vdW-DF2_zero_point_change_to_the_top_eV": -0.04, "rev-vdW-DF2_prefactor_over_the_top_at_300_°C_per_s": "3.1e+12", "log10_rate_constant_per_s": {"rev-vdW-DF2": [9.2, 9.8, 10.2], "r²SCAN+rVV10": [8.8, 9.4, 9.9], "optB88-vdW": [9.1, 9.7, 10.2], "RPBE": [8.9, 9.6, 10.0], "range": [0.4, 0.4, 0.3], "range_without_RPBE": [0.4, 0.4, 0.3]}}, "backward": {"rev-vdW-DF2_zero_point_change_to_the_top_eV": 0.09, "rev-vdW-DF2_prefactor_over_the_top_at_300_°C_per_s": "9.1e+12", "log10_rate_constant_per_s": {"rev-vdW-DF2": [4.1, 5.7, 6.8], "r²SCAN+rVV10": [3.1, 4.8, 6.1], "optB88-vdW": [4.8, 6.2, 7.2], "RPBE": [5.5, 6.8, 7.8], "range": [2.4, 2.0, 1.7], "range_without_RPBE": [1.7, 1.4, 1.1]}}}, "in_rev-vdW-DF2": {"apart": {"cyclo[CH2CH2CHCHCH]*": "C to 2 Rh; C to 1 Rh (×2)", "CpH*": "C to 1 Rh (×4)", "H*": "H to 3 Rh"}, "along_the_path": {"before": {"eV_against_the_top_on_the_structures_mesh": -0.35, "parting_C8–H10_Å": 1.13, "bonded": "C to 2 Rh; C to 1 Rh (×2)"}, "top": {"eV_against_the_top_on_the_structures_mesh": 0.0, "parting_C8–H10_Å": 1.16, "bonded": "C to 1 Rh (×4)"}, "after": {"eV_against_the_top_on_the_structures_mesh": -0.46, "parting_C8–H10_Å": 2.22, "bonded": "C to 1 Rh (×4); H to 3 Rh"}}, "at_the_top": {"bonds_to_the_slab_Å": {"C1–Rh(s)": [2.14], "C3–Rh(s)": [2.13], "C8–Rh(s)": [2.53], "C11–Rh(s)": [2.16]}, "own_bonds_Å": {"C1–C3": 1.48, "C3–C5": 1.53, "C5–C8": 1.54, "C8–H10": 1.16, "C1–C11": 1.46, "C8–C11": 1.51}, "bader_charge_e": -0.08, "bader_charges_e": {"C1": -0.1, "C3": -0.09, "C5": 0.04, "C8": -0.03, "C11": -0.1}, "work_function_eV": {"clean": 5.43, "with_it": 4.48}, "d_band_centre_of_the_bonded_atoms_when_clean_eV": -1.77, "largest_move_of_a_slab_atom_Å": 0.19, "wavenumbers_cm-1": "158i 92 102 121 216 337 395 490 631 695 749 761 837 871 897 919 926 954 1012 1021 1081 1154 1176 1221 1227 1276 1303 1355 1413 2262 2888 2952 2968 2973 3005 3031", "structure_Å": "C1 0.00 0.00 2.06; H2 -0.94 0.35 2.51; C3 0.42 -1.42 2.18; H4 -0.34 -2.13 2.54; C5 1.74 -1.40 2.96; H6 2.40 -2.25 2.74; H7 1.50 -1.44 4.04; C8 2.36 -0.04 2.62; H9 2.94 0.45 3.43; H10 3.18 -0.19 1.82; C11 1.21 0.82 2.14; H12 1.14 1.86 2.47; Rh(s) -0.64 0.49 0.07; Rh(s) 0.70 -1.86 0.12; Rh(s) 2.06 0.55 0.18"}}, "run_times": ["a search for a fragment's poses with the learned potential PET-MAD (76 atoms): 251 s on 16 vCPUs (AMD EPYC).", "a search for a step's saddles with the learned potential PET-MAD (76 atoms): 680 s on 16 vCPUs (AMD EPYC).", "rev-vdW-DF2 search for a saddle and its ends in our DFT code, with the learned potential PET-MAD choosing the steps (76 atoms): 2,215 s on 16 vCPUs (AMD EPYC).", "rev-vdW-DF2 relaxation of a slab in our DFT code (64 atoms): 27 s on 16 vCPUs (AMD EPYC).", "rev-vdW-DF2 single point on a slab in our DFT code, with a search for lower electronic states, 3 runs (64 to 76 atoms): 18 to 309 s each on 16 vCPUs (AMD EPYC).", "r²SCAN+rVV10 single point on a slab in our DFT code, with a search for lower electronic states, 2 runs (64 to 76 atoms): 101 to 143 s each on 16 vCPUs (AMD EPYC).", "optB88-vdW single point on a slab in our DFT code, with a search for lower electronic states, 2 runs (64 to 76 atoms): 40 to 51 s each on 16 vCPUs (AMD EPYC).", "RPBE single point on a slab in our DFT code, with a search for lower electronic states, 2 runs (64 to 76 atoms): 29 to 39 s each on 16 vCPUs (AMD EPYC).", "searches for saddles and their ends with a learned potential, and not DFT (76 atoms): 15 s on one shared H100.", "rev-vdW-DF2 force constants of an adsorbate by finite differences in our DFT code, 2 runs (76 atoms): 449 to 452 s each on 16 vCPUs (AMD EPYC)."]}